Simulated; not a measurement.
{"series": "A free film of tetragonal (P4₂/nmc) Hf0.5Zr0.5O2 with (101) faces, 5 layers of cations thick, at its crystal's own lattice, with n × (NH3 taken up) on each face of the cell", "what_changes": "the number n", "about": "These values are gathered from the members' own records, and the series may have further members that aren't given here. A pair of members is compared in the methods that have both. The methods disagree on it if two put it in opposite orders, each by more than any stated margin, and it's otherwise too close to tell if one is within that margin. Signs are counted likewise. A percentage is null where the mean size is within the margin. Agreement between methods doesn't show that they're right.", "quantities": [{"quantity": "the mean surface energy of its two faces, against free NH3 at 0 K, in J/m²", "methods_and_checks": ["Single points, in VASP unless another code is named, on r²SCAN+rVV10 structures that the learned potential PET-MAD searched, at 0 K with static nuclei. One-shot HSE06 is HSE06's energy and levels on r²SCAN+rVV10's orbitals, without self-consistency. r²SCAN+rVV10's adsorption energies of water, with no vibrations, against 10 heats measured on oxides' powders: 39% off on average (our mark is 25%), and 10 are too large in size; the changes between them are 59% off (mark 50%), and 26 of 33 go the right way. This missed our marks. r²SCAN+rVV10's adsorption energies of water and ammonia, with no vibrations, against 6 from thermal desorption off single faces of TiO2 and MgO: 24% off on average (our mark is 25%), and 5 are too large in size; the changes between them are 40% off (mark 50%), and 6 of 6 go the right way. This met our marks. r²SCAN+rVV10's surface energies with water, against 7 measured on powders: 62% off on average (our mark is 25%), and 0 are too large in size; the changes between them are 92% off (mark 50%), and 13 of 17 go the right way. This missed our marks. A search with twice the effort, from another seed, found a lower form, by over 0.02 J/m², in 3 of 34 films with an ending or moved ions that keep their phase. The largest gain was 0.09 J/m², or 8% of their mean surface energy. The records give the forms so found, but a film with no such start may have missed as much."], "members": [{"member": "n = 1", "note": "A film that we count as having left this phase is 0.06 J/m² lower in r²SCAN+rVV10. The bare film that its change counts from is only metastable, 0.03 J/m² over one that has left the phase, in r²SCAN+rVV10.", "r²SCAN+rVV10": 1.016, "r²SCAN": 0.828, "PBEsol": 0.756, "LDA": 0.871, "one-shot HSE06": 0.762}, {"member": "n = 3", "note": "A film that we count as having left this phase is 0.04 J/m² lower in r²SCAN+rVV10. The bare film that its change counts from is only metastable, 0.03 J/m² over one that has left the phase, in r²SCAN+rVV10.", "r²SCAN+rVV10": 0.402, "r²SCAN": 0.335, "PBEsol": 0.228, "LDA": 0.067, "one-shot HSE06": 0.373}], "agreement": {"margin": 0.02, "all methods": {"on_each_member's_sign": {"agree": 2, "disagree": 0}, "on_each_pair's_order": {"agree": 1, "disagree": 0}}, "r²SCAN against r²SCAN+rVV10": {"on_each_member's_sign": {"agree": 2, "disagree": 0}, "on_each_pair's_order": {"agree": 1, "disagree": 0}, "mean_difference": -0.128, "mean_absolute_difference_as_percent_of_the_mean_size": 18.0, "mean_absolute_difference_in_changes_between_members_as_percent_of_their_mean_size": 19.7}, "PBEsol against r²SCAN+rVV10": {"on_each_member's_sign": {"agree": 2, "disagree": 0}, "on_each_pair's_order": {"agree": 1, "disagree": 0}, "mean_difference": -0.217, "mean_absolute_difference_as_percent_of_the_mean_size": 30.6, "mean_absolute_difference_in_changes_between_members_as_percent_of_their_mean_size": 14.0}, "LDA against r²SCAN+rVV10": {"on_each_member's_sign": {"agree": 2, "disagree": 0}, "on_each_pair's_order": {"agree": 1, "disagree": 0}, "mean_difference": -0.24, "mean_absolute_difference_as_percent_of_the_mean_size": 33.9, "mean_absolute_difference_in_changes_between_members_as_percent_of_their_mean_size": 30.9}, "one-shot HSE06 against r²SCAN+rVV10": {"on_each_member's_sign": {"agree": 2, "disagree": 0}, "on_each_pair's_order": {"agree": 1, "disagree": 0}, "mean_difference": -0.142, "mean_absolute_difference_as_percent_of_the_mean_size": 20.0, "mean_absolute_difference_in_changes_between_members_as_percent_of_their_mean_size": 36.6}}}, {"quantity": "the film's energy over the compound's usual crystal, against free NH3 at 0 K, in meV per cation", "methods_and_checks": ["Single points, in VASP unless another code is named, on r²SCAN+rVV10 structures that the learned potential PET-MAD searched, at 0 K with static nuclei. One-shot HSE06 is HSE06's energy and levels on r²SCAN+rVV10's orbitals, without self-consistency. r²SCAN+rVV10's adsorption energies of water, with no vibrations, against 10 heats measured on oxides' powders: 39% off on average (our mark is 25%), and 10 are too large in size; the changes between them are 59% off (mark 50%), and 26 of 33 go the right way. This missed our marks. r²SCAN+rVV10's adsorption energies of water and ammonia, with no vibrations, against 6 from thermal desorption off single faces of TiO2 and MgO: 24% off on average (our mark is 25%), and 5 are too large in size; the changes between them are 40% off (mark 50%), and 6 of 6 go the right way. This met our marks. r²SCAN+rVV10's surface energies with water, against 7 measured on powders: 62% off on average (our mark is 25%), and 0 are too large in size; the changes between them are 92% off (mark 50%), and 13 of 17 go the right way. This missed our marks. A search with twice the effort, from another seed, found a lower form, by over 0.02 J/m², in 3 of 34 films with an ending or moved ions that keep their phase. The largest gain was 0.09 J/m², or 8% of their mean surface energy. The records give the forms so found, but a film with no such start may have missed as much."], "members": [{"member": "n = 1", "note": "A film that we count as having left this phase is 0.06 J/m² lower in r²SCAN+rVV10. The bare film that its change counts from is only metastable, 0.03 J/m² over one that has left the phase, in r²SCAN+rVV10.", "r²SCAN+rVV10": 380.8, "r²SCAN": 347.2, "PBEsol": 319.3, "LDA": 329.7, "one-shot HSE06": 340.4}, {"member": "n = 3", "note": "A film that we count as having left this phase is 0.04 J/m² lower in r²SCAN+rVV10. The bare film that its change counts from is only metastable, 0.03 J/m² over one that has left the phase, in r²SCAN+rVV10.", "r²SCAN+rVV10": 207.9, "r²SCAN": 208.5, "PBEsol": 170.8, "LDA": 103.6, "one-shot HSE06": 230.7}], "agreement": {"margin": 3.0, "all methods": {"on_each_member's_sign": {"agree": 2, "disagree": 0}, "on_each_pair's_order": {"agree": 1, "disagree": 0}}, "r²SCAN against r²SCAN+rVV10": {"on_each_member's_sign": {"agree": 2, "disagree": 0}, "on_each_pair's_order": {"agree": 1, "disagree": 0}, "mean_difference": -16.5, "mean_absolute_difference_as_percent_of_the_mean_size": 5.8, "mean_absolute_difference_in_changes_between_members_as_percent_of_their_mean_size": 19.8}, "PBEsol against r²SCAN+rVV10": {"on_each_member's_sign": {"agree": 2, "disagree": 0}, "on_each_pair's_order": {"agree": 1, "disagree": 0}, "mean_difference": -49.3, "mean_absolute_difference_as_percent_of_the_mean_size": 16.7, "mean_absolute_difference_in_changes_between_members_as_percent_of_their_mean_size": 14.1}, "LDA against r²SCAN+rVV10": {"on_each_member's_sign": {"agree": 2, "disagree": 0}, "on_each_pair's_order": {"agree": 1, "disagree": 0}, "mean_difference": -77.7, "mean_absolute_difference_as_percent_of_the_mean_size": 26.4, "mean_absolute_difference_in_changes_between_members_as_percent_of_their_mean_size": 30.8}, "one-shot HSE06 against r²SCAN+rVV10": {"on_each_member's_sign": {"agree": 2, "disagree": 0}, "on_each_pair's_order": {"agree": 1, "disagree": 0}, "mean_difference": -8.8, "mean_absolute_difference_as_percent_of_the_mean_size": 10.7, "mean_absolute_difference_in_changes_between_members_as_percent_of_their_mean_size": 36.6}}}, {"quantity": "the film's gap, in eV", "methods_and_checks": ["Single points, in VASP unless another code is named, on r²SCAN+rVV10 structures that the learned potential PET-MAD searched, at 0 K with static nuclei. One-shot HSE06 is HSE06's energy and levels on r²SCAN+rVV10's orbitals, without self-consistency. The crystals' ionisation energies in HSE06, one-shot or self-consistent, against 9 from photoemission on oxides and GaN: 7% off on average (our mark is 10%), and 3 are too large in size; the changes between them are 71% off (mark 50%), and 24 of 27 go the right way. This missed our marks. A search with twice the effort, from another seed, found a lower form, by over 0.02 J/m², in 3 of 34 films with an ending or moved ions that keep their phase. The largest gain was 0.09 J/m², or 8% of their mean surface energy. The records give the forms so found, but a film with no such start may have missed as much. With hydrogen on the faces, the levels depend on which of several nearly tied arrangements is lowest. In 33 of our first 94 watered films with several forms, those within 0.1 eV of each other differed by over 0.5 eV in the vacuum's step, and by up to 1.9 eV, or 30% of an ionisation energy. One-shot gaps are wider than self-consistent ones by 10% in TiO2, 32% in CeO2, and within 5% of them in our other compounds that had both."], "members": [{"member": "n = 1", "note": "A film that we count as having left this phase is 0.06 J/m² lower in r²SCAN+rVV10. The bare film that its change counts from is only metastable, 0.03 J/m² over one that has left the phase, in r²SCAN+rVV10.", "r²SCAN+rVV10": 4.4, "one-shot HSE06": 5.62}, {"member": "n = 3", "note": "A film that we count as having left this phase is 0.04 J/m² lower in r²SCAN+rVV10. The bare film that its change counts from is only metastable, 0.03 J/m² over one that has left the phase, in r²SCAN+rVV10.", "r²SCAN+rVV10": 3.72, "one-shot HSE06": 4.39}], "agreement": {"margin": 0.05, "one-shot HSE06 against r²SCAN+rVV10": {"on_each_member's_sign": {"agree": 2, "disagree": 0}, "on_each_pair's_order": {"agree": 1, "disagree": 0}, "mean_difference": 0.945, "mean_absolute_difference_as_percent_of_the_mean_size": 23.3, "mean_absolute_difference_in_changes_between_members_as_percent_of_their_mean_size": 80.9}}}, {"quantity": "the crystal's ionisation energy through the film's faces, as their mean, in eV", "methods_and_checks": ["Single points, in VASP unless another code is named, on r²SCAN+rVV10 structures that the learned potential PET-MAD searched, at 0 K with static nuclei. One-shot HSE06 is HSE06's energy and levels on r²SCAN+rVV10's orbitals, without self-consistency. The crystals' ionisation energies in HSE06, one-shot or self-consistent, against 9 from photoemission on oxides and GaN: 7% off on average (our mark is 10%), and 3 are too large in size; the changes between them are 71% off (mark 50%), and 24 of 27 go the right way. This missed our marks. A search with twice the effort, from another seed, found a lower form, by over 0.02 J/m², in 3 of 34 films with an ending or moved ions that keep their phase. The largest gain was 0.09 J/m², or 8% of their mean surface energy. The records give the forms so found, but a film with no such start may have missed as much. With hydrogen on the faces, the levels depend on which of several nearly tied arrangements is lowest. In 33 of our first 94 watered films with several forms, those within 0.1 eV of each other differed by over 0.5 eV in the vacuum's step, and by up to 1.9 eV, or 30% of an ionisation energy. One-shot gaps are wider than self-consistent ones by 10% in TiO2, 32% in CeO2, and within 5% of them in our other compounds that had both."], "members": [{"member": "n = 1", "note": "A film that we count as having left this phase is 0.06 J/m² lower in r²SCAN+rVV10. The bare film that its change counts from is only metastable, 0.03 J/m² over one that has left the phase, in r²SCAN+rVV10.", "r²SCAN+rVV10": 6.2, "one-shot HSE06": 6.9}, {"member": "n = 3", "note": "A film that we count as having left this phase is 0.04 J/m² lower in r²SCAN+rVV10. The bare film that its change counts from is only metastable, 0.03 J/m² over one that has left the phase, in r²SCAN+rVV10.", "r²SCAN+rVV10": 5.18, "one-shot HSE06": 5.89}], "agreement": {"margin": 0.05, "one-shot HSE06 against r²SCAN+rVV10": {"on_each_member's_sign": {"agree": 2, "disagree": 0}, "on_each_pair's_order": {"agree": 1, "disagree": 0}, "mean_difference": 0.705, "mean_absolute_difference_as_percent_of_the_mean_size": 12.4, "mean_absolute_difference_in_changes_between_members_as_percent_of_their_mean_size": 1.0}}}, {"quantity": "the energy of the change from the bare film, against free NH3 at 0 K, in eV for each (NH3 taken up)", "methods_and_checks": ["Single points, in VASP unless another code is named, on r²SCAN+rVV10 structures that the learned potential PET-MAD searched, at 0 K with static nuclei. One-shot HSE06 is HSE06's energy and levels on r²SCAN+rVV10's orbitals, without self-consistency. r²SCAN+rVV10's adsorption energies of water, with no vibrations, against 10 heats measured on oxides' powders: 39% off on average (our mark is 25%), and 10 are too large in size; the changes between them are 59% off (mark 50%), and 26 of 33 go the right way. This missed our marks. r²SCAN+rVV10's adsorption energies of water and ammonia, with no vibrations, against 6 from thermal desorption off single faces of TiO2 and MgO: 24% off on average (our mark is 25%), and 5 are too large in size; the changes between them are 40% off (mark 50%), and 6 of 6 go the right way. This met our marks. r²SCAN+rVV10's surface energies with water, against 7 measured on powders: 62% off on average (our mark is 25%), and 0 are too large in size; the changes between them are 92% off (mark 50%), and 13 of 17 go the right way. This missed our marks. A search with twice the effort, from another seed, found a lower form, by over 0.02 J/m², in 3 of 34 films with an ending or moved ions that keep their phase. The largest gain was 0.09 J/m², or 8% of their mean surface energy. The records give the forms so found, but a film with no such start may have missed as much."], "members": [{"member": "n = 1", "note": "A film that we count as having left this phase is 0.06 J/m² lower in r²SCAN+rVV10. The bare film that its change counts from is only metastable, 0.03 J/m² over one that has left the phase, in r²SCAN+rVV10.", "r²SCAN+rVV10": -1.382, "r²SCAN": -1.26, "PBEsol": -1.298, "LDA": -1.613, "one-shot HSE06": -1.175}, {"member": "n = 3", "note": "A film that we count as having left this phase is 0.04 J/m² lower in r²SCAN+rVV10. The bare film that its change counts from is only metastable, 0.03 J/m² over one that has left the phase, in r²SCAN+rVV10.", "r²SCAN+rVV10": -1.037, "r²SCAN": -0.882, "PBEsol": -0.927, "LDA": -1.291, "one-shot HSE06": -0.757}], "agreement": {"margin": 0.03, "all methods": {"on_each_member's_sign": {"agree": 2, "disagree": 0}, "on_each_pair's_order": {"agree": 1, "disagree": 0}}, "r²SCAN against r²SCAN+rVV10": {"on_each_member's_sign": {"agree": 2, "disagree": 0}, "on_each_pair's_order": {"agree": 1, "disagree": 0}, "mean_difference": 0.138, "mean_absolute_difference_as_percent_of_the_mean_size": 11.5, "mean_absolute_difference_in_changes_between_members_as_percent_of_their_mean_size": 9.6}, "PBEsol against r²SCAN+rVV10": {"on_each_member's_sign": {"agree": 2, "disagree": 0}, "on_each_pair's_order": {"agree": 1, "disagree": 0}, "mean_difference": 0.097, "mean_absolute_difference_as_percent_of_the_mean_size": 8.0, "mean_absolute_difference_in_changes_between_members_as_percent_of_their_mean_size": 7.5}, "LDA against r²SCAN+rVV10": {"on_each_member's_sign": {"agree": 2, "disagree": 0}, "on_each_pair's_order": {"agree": 1, "disagree": 0}, "mean_difference": -0.243, "mean_absolute_difference_as_percent_of_the_mean_size": 20.0, "mean_absolute_difference_in_changes_between_members_as_percent_of_their_mean_size": 6.7}, "one-shot HSE06 against r²SCAN+rVV10": {"on_each_member's_sign": {"agree": 2, "disagree": 0}, "on_each_pair's_order": {"agree": 1, "disagree": 0}, "mean_difference": 0.243, "mean_absolute_difference_as_percent_of_the_mean_size": 20.1, "mean_absolute_difference_in_changes_between_members_as_percent_of_their_mean_size": 21.2}}}, {"quantity": "the mean surface stress, in N/m", "methods_and_checks": ["Single points, in VASP unless another code is named, on r²SCAN+rVV10 structures that the learned potential PET-MAD searched, at 0 K with static nuclei. One-shot HSE06 is HSE06's energy and levels on r²SCAN+rVV10's orbitals, without self-consistency. It hasn't been checked against measurements. A search with twice the effort, from another seed, found a lower form, by over 0.02 J/m², in 3 of 34 films with an ending or moved ions that keep their phase. The largest gain was 0.09 J/m², or 8% of their mean surface energy. The records give the forms so found, but a film with no such start may have missed as much."], "members": [{"member": "n = 1", "note": "A film that we count as having left this phase is 0.06 J/m² lower in r²SCAN+rVV10. The bare film that its change counts from is only metastable, 0.03 J/m² over one that has left the phase, in r²SCAN+rVV10.", "r²SCAN+rVV10": 2.93}, {"member": "n = 3", "note": "A film that we count as having left this phase is 0.04 J/m² lower in r²SCAN+rVV10. The bare film that its change counts from is only metastable, 0.03 J/m² over one that has left the phase, in r²SCAN+rVV10.", "r²SCAN+rVV10": -0.77}]}]}